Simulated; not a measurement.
{"formula": "La5Sc4Pt4", "space_group": "I4/m", "property": "electric field gradients and quadrupole couplings", "method": {"name": "r²SCAN", "program": "dft", "known_error": "These runs use the DFT code's usual PAW data, as the ground state did."}, "notes": ["The gradients are for atoms at rest. Vzz is the tensor's principal value of largest size. A coupling is the size of eQVzz/h, for the isotope's tabulated quadrupole moment Q (Stone, IAEA, INDC(NDS)-0833, 2021). A site's number counts its element's sites in the structure's order.", "Spin–orbit coupling is left out, which can move the gradients at and beside Pt. In our tests it moved some heavy elements' by next to nothing, and Bi's in Bi₂Se₃ by over half.", "We haven't compared a gradient at Pt with measurement, so the known error doesn't cover it.", "The gradients are those of the magnetic state, whose order, uneven filling of the orbitals or slight distortion can give a site a gradient or an asymmetry that the structure's symmetry forbids. Where it makes a site's atoms differ, the largest is given. An NQR line leaves out the hyperfine field of that order, which would split it.", "The remaining notes are on the crystal's structure and ground state.", "r²SCAN can give a metal moments that are too large, or that the real one lacks, and can choose the wrong order."], "caution": "Some of these results are doubtful; see the notes after them.", "structure": {"cell": {"a": 12.995, "c": 3.977}, "sites": [["La", "2a", 0, 0, 0], ["La", "8h", 0.3051, 0.3623, 0], ["Sc", "8h", 0.1116, 0.5851, 0], ["Pt", "8h", 0.0431, 0.2563, 0]], "relaxed_in": "r²SCAN", "starting_structure": "a calculated one from the Alexandria database"}, "values": {"sites": {"La1": {"Vzz_1e21_V_per_m2": 10.5, "asymmetry": 0.0, "isotope": "139La", "quadrupole_coupling_size_MHz": 52.5, "highest_NQR_line_MHz": 11.2}, "La2": {"Vzz_1e21_V_per_m2": 11.9, "asymmetry": 0.65, "isotope": "139La", "quadrupole_coupling_size_MHz": 59.1, "highest_NQR_line_MHz": 12.1}, "Sc": {"Vzz_1e21_V_per_m2": 2.9, "asymmetry": 0.42, "isotope": "45Sc", "quadrupole_coupling_size_MHz": 15.4, "highest_NQR_line_MHz": 3.25}, "Pt": {"Vzz_1e21_V_per_m2": 24.8, "asymmetry": 0.12, "Vzz_axis": "along c"}}}, "ground_state": {"method": "r²SCAN", "program": "dft", "energy_above_hull_meV_per_atom": 105, "magnetic_order": "antiferromagnetic", "kind_of_order_is_decided_in_this_method": false}, "notes_on_the_results": {"notes": ["The gradient at Pt is what is left of large parts that cancel.", "At La1, La2 and Sc, a coarser mesh of k-points may change the gradient by up to a quarter, or by 0.04 × 10²¹ V/m² where it is small.", "The remaining notes are on the crystal's structure and ground state.", "Started from a learned potential's guess instead, DFT relaxes the crystal into another form, with space group I4/m and 25.62 Å³ per atom, which is 24 meV per atom lower, and which the energy above the hull doesn't count."]}, "run_times": {"this_property": ["r²SCAN single point with electric field gradients (13 atoms, 625 k-points, spin-polarised): 23 min on 16 vCPUs (Intel Xeon).", "r²SCAN single point with electric field gradients on a coarser k-mesh as a check (13 atoms, 324 k-points, spin-polarised): 8.3 min on 16 vCPUs (Intel Xeon).", "Together these used 8.2 vCPU-hours."]}}